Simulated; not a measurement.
{"formula": "Cu2SiS3", "space_group": "Cmc2_1", "property": "point defect", "of": {"defect": "S vacancy", "site": ["S", "8b", 0.1616, 0.177, 0.375]}, "method": {"name": "DD-RSH-CAM supercell at one k-point, with the atoms relaxed from where r²SCAN left them after a search in PBEsol, and corrected for its size, with r²SCAN's changes of energy in a larger supercell of 144 atoms", "program": "VASP 6.6.1, with our DFT code for the band gap and the permittivities, and pydefect 0.10.1 for the correction", "known_error": "Seven anion vacancies' levels were 0.2 eV from measured ones on average; those tests had no larger supercell and no relaxation in the hybrid."}, "notes": ["A charge more negative than −2 would be unusual for this defect, and isn't counted.", "Only the nearest neighbours are listed, so longer bonds may be left out. An element's sites are numbered in the order in which the structure lists them.", "The remaining notes are on the crystal's structure and ground state.", "r²SCAN puts Cu's and Ag's filled d levels too high, so such a compound's gap is typically 0.6 to 1.1 eV too narrow, and can close."], "caution": "Some of these results are doubtful; see the notes after them.", "structure": {"cell": {"a": 10.912, "b": 6.351, "c": 6.043}, "sites": [["Cu", "8b", 0.1614, 0.1638, 0], ["Si", "4a", 0, 0.3309, 0.471], ["S", "4a", 0, 0.3448, 0.8429], ["S", "8b", 0.1616, 0.177, 0.375]], "relaxed_in": "r²SCAN", "starting_structure": "a calculated one from the Materials Project"}, "values": {"host_band_gap_eV": 3.01, "stable_charges": [0, -1, -2], "further_charges_may_be_stable": true, "transition_levels": [{"charges": "0/-1", "above_valence_band_eV": 2.23, "below_conduction_band_eV": 0.77}, {"charges": "-1/-2", "above_valence_band_eV": 2.3, "below_conduction_band_eV": 0.71}], "capture_of_a_carrier": {"charge_before": -1, "captures": "hole", "zero_phonon_line_eV": 2.23, "relaxation_energy_eV": 0.67, "mean_phonon_energy_meV": 28, "huang_rhys_factor": null, "classical_barrier_to_nonradiative_capture_eV": 0.9, "emission_peak_if_radiative_eV": 1.56, "emission_width_at_300_K_eV": 0.46}}, "ground_state": {"method": "r²SCAN", "program": "our DFT code", "energy_above_hull_meV_per_atom": 8, "magnetic_order": "none"}, "notes_on_the_results": {"notes": ["Charges from +2 to −4 were calculated, in a supercell of 72 atoms whose images lie 10.9 Å apart. There, at one mean-value k-point, away from Γ, VASP relaxed 32 defect structures with PBEsol, and then, with r²SCAN, the best at each charge that the defect held. A relaxation stops, often at its first step in the second functional, once it is predicted to gain under 4 meV more in the first or 8 meV in the second, and that gain is counted. One that runs out of steps may have up to 50 meV left. The size correction (after Kumagai and Oba) uses a static permittivity of 9.0 to 10.6 by axis. Each of two sites of S had its own search through the charges. The numbers here are for the site S2, on which the defect costs least in r²SCAN, to within 0.1 eV, in mid-gap.", "VASP then relaxed the perfect cell and five of the defect's structures in DD-RSH-CAM, on the same lattice. The perfect cell's atoms moved by up to 0.05 Å, which gained 0.50 eV, and the defect's structures were given the same moves beforehand. The valence-band top is the perfect cell's highest level, moved by r²SCAN's step from its k-point to the true top. The gap of 3.01 eV is DD-RSH-CAM's by our DFT code on r²SCAN's structure, plus the 0.16 eV by which relaxing widened it at the cell's k-point. DD-RSH-CAM's share of exact exchange falls from 100% at short range to 13% at long range, which is the inverse of the crystal's electronic permittivity, and is half way between at 0.4 Å. In our tests DD-RSH-CAM gives Cu₂O its measured gap, but makes those of CuCl, CuBr and CuI 0.5 to 0.8 eV too wide.", "With r²SCAN, VASP also relaxed the states that are stable or nearly so in a larger supercell, of 144 atoms whose images lie 14.0 Å apart, and corrected them likewise. That changed their energies by +0.10 eV at 0, +0.03 eV at −1, −0.15 eV at −2, +0.31 eV at −3 and +0.35 eV at −4. DD-RSH-CAM wasn't run in that cell, and its energies at those charges are given the same changes. A still larger cell might move a level by up to as much again, either way.", "As the Fermi level rises through the gap, the defect's charge seems to go from 0 to −1, then −2, then −4. (0/−1) lies 2.23 eV above the valence-band top and 0.77 eV below the conduction-band bottom. (−1/−2) lies 2.30 eV above the valence-band top and 0.71 eV below the conduction-band bottom. (−2/−4) isn't settled, and came out 2.89 eV above the valence-band top and 0.12 eV below the conduction-band bottom. It takes more than one electron at once (negative U), and there the charge −3 lies 0.36 eV higher. No positive state was found to be stable in the gap.", "Counting from the valence-band top, the study from r²SCAN's energies, in HSE06's gap of 2.4 eV, has (0/−1) at 1.64 eV; (−1/−2) at 1.75 eV. That puts (0/−1) 0.75 eV and (−1/−2) 0.64 eV below HSE06's conduction-band bottom.", "At a charge of 0, its nearest Si (at first 2.06 Å away) moves about 0.4 Å inwards, and its 3 nearest Cu (at first 2.29 to 2.32 Å away) move by up to 0.2 Å outwards and 0.9 Å inwards. At a charge of −1, with one unpaired electron and 54% of the atoms' spin on one Si and one Cu, its nearest Si (at first 2.06 Å away) moves about 0.7 Å inwards, and its 3 nearest Cu (at first 2.29 to 2.32 Å away) move about 0.6 Å inwards. At a charge of −2, one Cu atom nearby moves 1.2 Å, and then has 2 S at 2.30 to 2.57 Å, 1 Si at 2.36 Å and 1 Cu at 2.57 Å, while one other Cu atom moves 0.8 Å towards the site. At a charge of −4, one Cu atom nearby moves 1.5 Å, and then has 2 S at 2.28 to 2.72 Å, 1 Si at 2.32 Å and 2 Cu at 2.62 to 2.71 Å.", "The defect's own relaxation in DD-RSH-CAM gained 0.20 eV at 0, 0.10 eV at −1, 0.13 eV at −2, 0.14 eV at −3 and 0.21 eV at −4.", "At a charge of −1 the defect can capture a hole from the valence-band top, which frees 2.23 eV. The atoms then move, by 9.9 amu^½ Å in mass-weighted distance, and give 0.67 eV to phonons, so the emission peaks at 1.56 eV. Of that relaxation, 0.04 eV is the correction for the cell's size, mostly for the ions' polarisation beyond it. The motion and its forces are only those within the cell. By the forces that set off that motion, the phonons' mean energy is 28 meV, and so the Huang–Rhys factor is 24. That makes the band 0.32 eV wide at half its height in the cold, and 0.46 eV at 300 K. The two states' parabolas cross 0.90 eV up, which is the classical barrier to capture without light. Any error in DD-RSH-CAM's gap passes into these energies. Stiff modes rule the phonons' mean energy, and far softer ones the atoms' motion, so that Huang–Rhys factor can't be trusted. This hybrid's light wasn't checked against measurement.", "That near the conduction-band bottom, and at so high a charge, (−2/−4) may not lie in the gap at all, given the error of the correction for the cell's size. At a charge of −4 the defect has more electrons than its kind usually holds. The extra electrons may be trapped on the host's atoms beside it, and no run shows whether they would be lower if trapped far away.", "The levels on the other site are only for information, and are from r²SCAN's energies in the first supercell, counted from HSE06's valence-band top. On S1 it costs 0.61 eV more in mid-gap, and has (0/−2) at 1.23 eV. Another site is within 0.1 eV of the cheapest somewhere in the gap, and its acceptor and deepest levels may differ from the reported site's by over 0.25 eV, so the real crystal may have both sites' levels.", "The study in r²SCAN has these doubts, which the hybrid hasn't tested. With the Fermi level at the conduction-band bottom, Si on S's site and a distant vacancy of Si together cost 0.9 eV less, so there this vacancy may turn into such a pair. A separate search, for the crystal's doping limits, found this defect lower in the first supercell, with a formation energy at the valence-band top of 3.05 eV at a charge of −1 and 4.83 eV at −2, though perhaps on another site. So a stable charge or a level may be missing or wrong here.", "The charge −1 is stable by only 0.03 eV, which is within this method's error, so it may not be stable at all.", "Another form of this crystal is 2 meV per atom lower, so this one may be unstable to a distortion that this supercell can't hold."]}, "run_times": {"this_property": ["Our DFT code, r²SCAN DFPT permittivity and Born charges with their ground state (12 atoms, 72 k-points, further k-points of its own for the field's response): 23 s on 16 vCPUs (AMD EPYC).", "Our DFT code, RPA@r²SCAN dielectric matrix at one q-point with its ground state (12 atoms, 4 k-points, 873 empty bands, 150 eV screening cutoff): 16 s on 16 vCPUs (AMD EPYC).", "Our DFT code, DD-RSH-CAM single point (12 atoms, 60 k-points): 69 s on 16 vCPUs (AMD EPYC).", "Our DFT code, DD-RSH-CAM's screened stand-in single point with band energies (12 atoms, 60 k-points, bands at 7 k-points): 1.8 min on 16 vCPUs (AMD EPYC).", "Our DFT code, r²SCAN single point (12 atoms, 48 k-points): 7 s on 4 vCPUs (AMD EPYC).", "Our DFT code, HSE06 single point with band energies (12 atoms, 60 k-points, bands at 7 k-points): 1.8 min on 16 vCPUs (AMD EPYC).", "Our DFT code, r²SCAN single point with band energies (12 atoms, 90 k-points, bands at 4 k-points): 15 s on 4 vCPUs (AMD EPYC).", "Our DFT code, r²SCAN DFPT Γ-point phonons, permittivity and Born charges with their ground state (12 atoms, 72 k-points, further k-points of its own for the field's response): 42 s on 16 vCPUs (AMD EPYC).", "pydefect, finite-size charge corrections, 41 runs: 2 to 4 s each on 4 vCPUs, summing to 93 s.", "Its runs, timed or not, include those on the perfect crystal, and the semilocal search for the defect's structures."]}}